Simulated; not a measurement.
{"formula": "La7Co2Bi3", "space_group": "Cmmm", "property": "magnetic ordering temperature, exchange couplings and magnons", "method": {"name": "r²SCAN linear response, with a classical Monte Carlo", "program": "The DFT code and UppASD 6.0.2"}, "notes": ["The spins are turned slightly, with all the electrons free to relax, and the energy is mapped on E = −Σ J e·e over pairs of unit vectors, so a positive J favours parallel spins.", "The model leaves out anisotropy, which can hold a collinear order against a small gain.", "The Curie–Weiss temperature is much rougher than an ordering temperature, and can have the wrong sign where couplings compete.", "A coupling's neighbours are the number of such pairs that an atom of its first site has, on average.", "An element's sites are numbered as they come in the structure.", "The values leave out spin–orbit coupling.", "The remaining notes are on the crystal's structure and ground state.", "r²SCAN puts the magnetic metals Cr, Fe and Co too low in energy beside many of their compounds, so one that has been made can seem unstable, most of all where that element is among its competing phases."], "caution": "Some of these results are doubtful; see the notes after them.", "values": {"curie_temperature_K": null, "mean_field_temperature_K": null, "curie_weiss_temperature_K": 111, "model_keeps_the_order": false, "magnon_bandwidth_meV": null, "mean_spins_with_what_they_induce_μB": {"La2": 0.42}, "chief_couplings": [{"pair": "La2–La2", "distance_Å": 3.58, "neighbours": 2, "J_meV": 12.8}, {"pair": "La2–La2", "distance_Å": 4.98, "neighbours": 2, "J_meV": -0.23}, {"pair": "La2–La2", "distance_Å": 5.23, "neighbours": 2, "J_meV": 1.2}, {"pair": "La2–La2", "distance_Å": 6.13, "neighbours": 4, "J_meV": -0.27}, {"pair": "La2–La2", "distance_Å": 8.22, "neighbours": 2, "J_meV": 1.0}, {"pair": "La2–La2", "distance_Å": 11.35, "neighbours": 1, "J_meV": -0.23}]}, "structure": {"cell": {"a": 5.234, "b": 27.595, "c": 4.977}, "sites": [["La", "2a", 0, 0, 0], ["La", "4i", 0, 0.2057, 0], ["La", "4i", 0, 0.3994, 0], ["La", "4j", 0, 0.0995, 0.5], ["Co", "4i", 0, 0.1005, 0], ["Bi", "2c", 0.5, 0, 0.5], ["Bi", "4j", 0, 0.3105, 0.5]], "relaxed_in": "r²SCAN+rVV10", "starting_structure": "a calculated one from the Alexandria database"}, "ground_state": {"method": "r²SCAN+rVV10", "program": "dft", "energy_above_hull_meV_per_atom": 77, "magnetic_order": "ferromagnetic", "kind_of_order_is_decided_in_this_method": false}, "notes_on_the_results": {"notes": ["No d or f shell in it has a moment of over 0.25 μB, so the model takes the atoms with the largest moments for its spins. Such moments needn't act as rigid spins, so its temperatures may be far off.", "In this calculation it is a metal.", "All of one atom's couplings add up to: La2 +28.7 meV. The model fades them out between 12 and 24 Å, and each sum is of the faded ones, though the chief couplings are given whole.", "Cooled in UppASD, the model ends in another collinear order, 4.1 meV per spin below this order. That gain is 22.3% of the cooled state's energy. In that state the La2–La2 pairs at 6.13 Å that are parallel in this order have a mean cosine of −1.00, and the La2–La2 pairs at 9.61 Å that are parallel in this order have a mean cosine of −1.00.", "In a classical Monte Carlo (UppASD) the cooled state orders at 84 K, against 143 K in mean field. Since that state isn't the collinear order that was calculated, neither of its temperatures is given as a value. Couplings from small turns may not hold so far from the calculated order, so they suggest only that turning some spins would lower it. Moments this small change their size as they turn, which the model leaves out, so the temperatures may be wrong by a factor of two or more.", "The response is on a k-mesh of 240 points, with a smearing of 0.1 eV.", "A metal's distant couplings converge slowly. In our test on 142 metals of up to 16 atoms, by the force theorem, a k-mesh 1.5 times as fine, with the couplings faded out by 36 Å, changed the mean-field temperature by a median 1%. It changed those stiffnesses and magnon speeds that we would give as values by a median 3%, and one in ten by over 14%, and it reversed the order's stability against small turns in 9 of the metals.", "The remaining notes are on the crystal's structure and ground state.", "The magnetic order is undecided, since a rougher run with opposed spins, which are slight within the atomic spheres, ended near or below parallel spins and wasn't followed up. DFT often gives a metal weak moments that the real one lacks, so this one's may not be real."]}, "run_times": {"this_property": ["r²SCAN single point (12 atoms, 40 k-points, spin-polarised, light settings): 22 s on 4 vCPUs (AMD EPYC).", "r²SCAN single point with exchange couplings (12 atoms, 240 k-points, spin-polarised): 16 min on 16 vCPUs (Intel Xeon).", "UppASD, classical Heisenberg Monte Carlo temperature scan with the model's ground state (2 spins and 316 couplings per cell, supercells of some thousands of spins): 4.9 min on 2 vCPUs (AMD EPYC).", "Together these used 4.3 vCPU-hours."]}}